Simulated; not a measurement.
{"formula": "CaFe5O7", "space_group": "Cmcm", "property": "refractive index and optical absorption", "method": {"name": "r²SCAN+U by independent particles, moved to HSE06's gap, without excitons, local fields, phonons or spin–orbit coupling", "program": "dft", "known_error": "We have no test on magnets, and in our tests on 54 other crystals with direct gaps over 1.2 eV, it missed the refractive index measured below the gap by 3% on average."}, "notes": ["Those differ slightly, which adds to the error of any difference between the runs, and can by itself fail a check.", "In a magnet one shift for all transitions is crude, and those within an ion's own shell, which colour many such crystals, are missing. Its magnetic order, with its orbitals, has less symmetry than the given structure, and so adds to any difference between polarisations. Domains, or warmth, would average that part out.", "The onsets share the error of HSE06's gap. In our tests on 44 magnetic insulators of 3d metals, HSE06 missed the measured gap, mostly an edge of absorption, by 0.7 eV on average, and was usually too wide.", "The remaining notes are on the crystal's structure and ground state.", "In our tests on oxides, the gap in r²SCAN with a U missed measured ones by 0.5 eV on average, and was about as often too wide as too narrow.", "r²SCAN+U can choose the wrong magnetic order, or give one to a crystal that really has none."], "caution": "Some of these results are doubtful; see the notes after them.", "structure": {"cell": {"a": 3.066, "b": 9.988, "c": 18.232}, "sites": [["Ca", "4c", 0, 0.2266, 0.25], ["Fe", "4a", 0, 0, 0], ["Fe", "8f", 0, 0.2677, 0.5756], ["Fe", "8f", 0, 0.4743, 0.1561], ["O", "4c", 0, 0.5584, 0.25], ["O", "8f", 0, 0.0977, 0.0983], ["O", "8f", 0, 0.1723, 0.6654], ["O", "8f", 0, 0.3519, 0.0319]], "relaxed_in": "r²SCAN+U (U = 2.5 eV on Fe)", "starting_structure": "a calculated one from the Materials Project"}, "values": {"refractive_index_at_long_wavelengths": 2.34, "electronic_permittivity": 5.48, "refractive_index_at_589_nm": 2.16, "refractive_index_at_589_nm_by_polarisation": {"along a": 2.25, "along b": 2.21, "along c": 2.06}, "birefringence_at_long_wavelengths": 0.206, "birefringence_at_589_nm": 0.217, "abbe_number": null, "onset_of_direct_absorption_at_1_per_μm_eV": 1.72, "onset_above_band_gap_eV": 0.05, "onset_of_direct_absorption_at_10_per_μm_eV": 1.74, "direct_absorption_at_589_nm_per_μm": 8.0, "efficiency_of_an_ideal_solar_cell_0.5_μm_thick_by_direct_absorption_percent": 26.7}, "ground_state": {"method": "r²SCAN+U", "program": "dft", "energy_above_hull_meV_per_atom": 25, "magnetic_order": "antiferromagnetic"}, "notes_on_the_results": {"notes": ["Every transition is moved up by 0.48 eV, which makes the least direct gap 1.72 eV, as in HSE06. The band gap in HSE06 is 1.67 eV, and without phonons nothing is absorbed between the two.", "The transition across r²SCAN+U's least direct gap is weak: its Kane energy 2|p|²/m is 0.03 eV, as a mean over polarisations (0.00 along a, 0.08 along b and 0.02 along c). Several states lie at each end, and the Kane energy is summed over those at one end. No transition at that point up to 3.0 eV higher has a mean Kane energy of 1 eV. But absorption is strong just above that gap, so the transition across the least direct gap doesn't describe the edge.", "Some polarisation reaches 1 per μm at 1.72 eV, and at 1.81 eV all of them do, a spread of 0.09 eV. By axis, it is first reached at 1.79 eV along a, 1.72 eV along b and 1.72 eV along c.", "Up to 9 eV, the mean ε₂, smoothed, has peaks of 3.4 at 1.9 eV, 2.1 at 3.2 eV, 4.1 at 4.6 eV and 4.0 at 5.8 eV.", "Light of 589 nm lies above the direct gap, so the index there is the real part of a complex one, which we haven't tested and which can change fast with the wavelength. The mean index doesn't rise from 656 nm to 486, where it is 2.40 and 2.27, so it has no Abbe number.", "Sunlight (AM1.5G) offers 23.5 mA/cm² above the band gap of 1.67 eV, of which a film 500 nm thick on a mirror, with no reflection at its front, absorbs 21.3 by direct transitions. With only the radiative loss of a perfect absorber with that gap, a film's efficiency would be 26.7%.", "The order of its spins splits polarisations that the given structure makes alike, so the spread of the onsets is unsure, and the birefringence may owe something to that order.", "The remaining notes are on the crystal's structure and ground state.", "Another structure of this formula, one from the Materials Project in space group P2_1/m, lies 17 meV per atom below the crystal.", "The lowest calculated mixture of competing phases rests on the fitted energy of Fe, with which that metal's compounds are usually off by 0.1 eV for each of its atoms, and seldom by over 0.3. Alloys and other metal-rich compounds of Fe are left out in r²SCAN+U, and one of them might lower the mixture.", "In its magnetic order, a distortion shifts atoms by up to 0.01 Å, which is averaged out in the structure that is given."]}, "run_times": {"this_property": ["HSE06 single point with band energies (52 atoms, 12 k-points, bands at 2 k-points, spin-polarised): 94 s on 32 vCPUs (AMD EPYC).", "PBEsol+U single point, 2 runs (52 atoms, 9 k-points, spin-polarised): 23 to 34 s each on 4 vCPUs (AMD EPYC).", "PBEsol+U search for the lowest filling of the orbitals (52 atoms, 9 k-points, spin-polarised, light settings): 84 s on 16 vCPUs (AMD EPYC).", "HSE06 single point with band energies (52 atoms, 12 k-points, bands at 2 k-points, spin-polarised): 13 min on 32 vCPUs (AMD EPYC).", "r²SCAN+U single point with independent-particle optics, 2 runs (52 atoms, 84 k-points, spin-polarised): 6.1 min (1 k-point for the optics, 183 empty bands) and 2.5 h (251 empty bands) on 16 vCPUs (AMD EPYC).", "Together these used 49 vCPU-hours."]}}